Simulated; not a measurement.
{"series": "ScBr* + H* → Sc* + HBr*, on the clean faces of conductors", "what_changes": "the face", "about": "These values are gathered from the members' own records, and the series may have further members that aren't given here. A pair of members is compared in the methods that have both. The methods disagree on it if two put it in opposite orders, each by more than any stated margin, and it's otherwise too close to tell if one is within that margin. Signs are counted likewise. A percentage is null where the mean size is within the margin. Agreement between methods doesn't show that they're right.", "quantities": [{"quantity": "the reaction's energy, in eV", "methods_and_checks": ["Plane-wave PAW DFT. rev-vdW-DF2 made the structures and vibrations, from starts that learned potentials proposed, and r²SCAN+rVV10, optB88-vdW and RPBE are single points on those structures. optB88-vdW is close kin to rev-vdW-DF2, so their agreement shows little, and RPBE has no dispersion, so it binds large fragments too weakly. A star marks what is adsorbed. Each fragment is alone in its cell on a clean face, where a film that grows is crowded and rough. Energies are electronic, with no zero-point energy unless they say so. Against 9 binding energies of H, O and small molecules on Ru, Rh and Ir, derived from measurements, the mean absolute error was 0.33 eV (29% of the mean size) in rev-vdW-DF2, 0.49 (43%) in r²SCAN+rVV10, 0.33 (29%) in optB88-vdW and 0.29 (25%) in RPBE. In rev-vdW-DF2, all of them were too strong. RPBE's error is mostly that of NH₃ and two alkanes, which it binds too weakly or not at all. In rev-vdW-DF2, 7 differences between them of over 0.2 eV (0.61 on average) were 25% off, and 100% had the right sign. So rev-vdW-DF2 missed our pass mark (0.2 eV and 25%, with differences under 50% off and 85% right in sign). Trends between faces are barely tested. No measured case had a halogen, a precursor or a large ligand, or was on Mo or a compound. In all 26 whole reactions that were checked against tabulated enthalpies (of metal halides, carbonyls and RuO₄), all four methods put the way from the gaseous precursor to the film too far uphill, by a mean 1.6 to 1.9 eV a molecule (47% to 57% of the mean size). Their spread doesn't show this error, and how it's shared among the steps is unknown."], "members": [{"member": "Al₃Sc(111)", "rev-vdW-DF2": 2.81, "r²SCAN+rVV10": 3.04, "optB88-vdW": 2.88, "RPBE": 2.71}, {"member": "ScSi(010)", "rev-vdW-DF2": 3.07, "r²SCAN+rVV10": 3.46, "optB88-vdW": 3.18, "RPBE": 3.12}], "agreement": {"margin": 0.05, "all methods but RPBE": {"on_each_member's_sign": {"agree": 2, "disagree": 0}, "on_each_pair's_order": {"agree": 1, "disagree": 0}}, "all methods": {"on_each_member's_sign": {"agree": 2, "disagree": 0}, "on_each_pair's_order": {"agree": 1, "disagree": 0}}, "r²SCAN+rVV10 against rev-vdW-DF2": {"on_each_member's_sign": {"agree": 2, "disagree": 0}, "on_each_pair's_order": {"agree": 1, "disagree": 0}, "mean_difference": 0.31, "mean_absolute_difference_as_percent_of_the_mean_size": 10.5, "mean_absolute_difference_in_changes_between_members_as_percent_of_their_mean_size": 61.5}, "optB88-vdW against rev-vdW-DF2": {"on_each_member's_sign": {"agree": 2, "disagree": 0}, "on_each_pair's_order": {"agree": 1, "disagree": 0}, "mean_difference": 0.09, "mean_absolute_difference_as_percent_of_the_mean_size": 3.1, "mean_absolute_difference_in_changes_between_members_as_percent_of_their_mean_size": 15.4}, "RPBE against rev-vdW-DF2": {"on_each_member's_sign": {"agree": 2, "disagree": 0}, "on_each_pair's_order": {"agree": 1, "disagree": 0}, "mean_difference": -0.025, "mean_absolute_difference_as_percent_of_the_mean_size": 2.6, "mean_absolute_difference_in_changes_between_members_as_percent_of_their_mean_size": 57.7}}}, {"quantity": "the barrier, as the rise from the reactants to the highest of them, the top and the products, in eV", "methods_and_checks": ["Plane-wave PAW DFT. rev-vdW-DF2 made the structures and vibrations, from starts that learned potentials proposed, and r²SCAN+rVV10, optB88-vdW and RPBE are single points on those structures. optB88-vdW is close kin to rev-vdW-DF2, so their agreement shows little, and RPBE has no dispersion, so it binds large fragments too weakly. A star marks what is adsorbed. Each fragment is alone in its cell on a clean face, where a film that grows is crowded and rough. Energies are electronic, with no zero-point energy unless they say so. Against 15 barriers of small molecules on Ru, Rh, Ir and NiAl, derived from measurements (three are those of functionals that match molecular beams, one of them RPBE), the mean absolute error was 0.41 eV (46% of the mean size) in rev-vdW-DF2, 0.50 (55%) in r²SCAN+rVV10, 0.35 (39%) in optB88-vdW and 0.16 (18%) in RPBE. On average rev-vdW-DF2 put the 7 from the gas 0.56 eV (77%) too low, the 5 splittings on the surface 0.29 eV (31%) too low and the 3 recombinations 0.28 eV (22%) too high. In rev-vdW-DF2, 29 differences between them of over 0.2 eV (0.87 on average) were 58% off, and 86% had the right sign. So rev-vdW-DF2 missed our pass mark (0.2 eV and 25%, with differences under 50% off and 85% right in sign). RPBE met it. Trends between faces are barely tested. No measured case had a halogen, a precursor or a large ligand, or was on Mo or a silicide. In all 26 whole reactions that were checked against tabulated enthalpies (of metal halides, carbonyls and RuO₄), all four methods put the way from the gaseous precursor to the film too far uphill, by a mean 1.6 to 1.9 eV a molecule (47% to 57% of the mean size). Their spread doesn't show this error, and how it's shared among the steps is unknown."], "members": [{"member": "Al₃Sc(111)", "note": "On the lowest proposed path DFT found no saddle, and its products relaxed straight back to the reactants. The path may rise further, so the barrier is a lower bound for it.", "rev-vdW-DF2": 3.01, "r²SCAN+rVV10": 3.28, "optB88-vdW": 3.08, "RPBE": 2.74}, {"member": "ScSi(010)", "note": "On the lowest proposed path DFT couldn't converge this step's saddle, so the barrier is only an estimate, which may be too high or too low. The minimum just before the top, with the reactants side by side, lies 0.58 eV below them apart, so the barrier from there is that much higher.", "rev-vdW-DF2": 3.07, "r²SCAN+rVV10": 3.46, "optB88-vdW": 3.18, "RPBE": 3.14}], "agreement": {"margin": 0.05, "all methods but RPBE": {"on_each_member's_sign": {"agree": 2, "disagree": 0}, "on_each_pair's_order": {"agree": 1, "disagree": 0}}, "all methods": {"on_each_member's_sign": {"agree": 2, "disagree": 0}, "on_each_pair's_order": {"agree": 1, "disagree": 0}}, "r²SCAN+rVV10 against rev-vdW-DF2": {"on_each_member's_sign": {"agree": 2, "disagree": 0}, "on_each_pair's_order": {"agree": 1, "disagree": 0}, "mean_difference": 0.33, "mean_absolute_difference_as_percent_of_the_mean_size": 10.9, "mean_absolute_difference_in_changes_between_members_as_percent_of_their_mean_size": 200.0}, "optB88-vdW against rev-vdW-DF2": {"on_each_member's_sign": {"agree": 2, "disagree": 0}, "on_each_pair's_order": {"agree": 1, "disagree": 0}, "mean_difference": 0.09, "mean_absolute_difference_as_percent_of_the_mean_size": 3.0, "mean_absolute_difference_in_changes_between_members_as_percent_of_their_mean_size": 66.7}, "RPBE against rev-vdW-DF2": {"on_each_member's_sign": {"agree": 2, "disagree": 0}, "on_each_pair's_order": {"agree": 1, "disagree": 0}, "mean_difference": -0.1, "mean_absolute_difference_as_percent_of_the_mean_size": 5.6, "mean_absolute_difference_in_changes_between_members_as_percent_of_their_mean_size": 566.7}}}]}